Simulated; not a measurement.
{"formula": "La2Ni4IrSb3", "space_group": "P-4m2", "property": "orbital make-up of the electronic states", "method": {"name": "r²SCAN, with Löwdin's projections of the states", "program": "our DFT code", "known_error": "In our tests on 61 crystals, our DFT code and VASP agreed within 0.05 eV on a centre and 1 point on a share nine times in ten, but another choice of orbitals often changes a share by 10 to 60% of itself, and typically moves a centre by 0.1 eV, or by 0.3 for an early metal's d and 0.7 for a metal's p."}, "notes": ["Our DFT code projects the states on free atoms' orbitals, made orthogonal by Löwdin's method, and our own script averages over energy, so counts and shares are approximate.", "A shell's centre is the mean energy of the middle 80% of its filled states, over all its element's atoms, and its marks are the means around their 10% and 90% points. Its count includes its share of the bonds, so a formally empty shell has one too.", "Energies are from the Fermi level, and states are counted down to −12 eV, or −17 for La 5d, Sb 5s and Sb 5p. A shell may have gaps between its marks, so its centre is a mean and needn't be a level. Weight in a distant band can pull a mark far out, and the centre too.", "Densities of states are of both spins, and are converged to about 5%, except beside narrow peaks and in dips. Those at the Fermi level are averaged over about 0.1 eV, so beside a steep edge they take in its tail.", "The rest of the states lies in shells that aren't named, such as most elements' outer s, or in no orbital, as between the atoms. Most metals' empty p shells aren't projected on, so their neighbours' counts and shares take in part of that weight.", "The d shell of La is wide enough to take in part of the neighbours' states, so its weight in the filled states and at the Fermi level can be too high.", "The f shell of La is empty in the free atom, so its count is mixed in from other states, and its weight in the filled states and at the Fermi level depends much on the projection.", "These states are calculated without spin–orbit coupling, which would split Ir 5d and Sb 5p.", "The remaining notes are on the crystal's structure and ground state.", "The magnetic orders were compared without spin–orbit coupling, which is strong on Ir, and can change which is lowest.", "r²SCAN can give a metal moments that are too large, or that the real one lacks, and can choose the wrong order."], "caution": "The crystal's structure or ground state is in some doubt; see the notes after the results.", "structure": {"cell": {"a": 4.363, "c": 10.14}, "sites": [["La", "2g", 0, 0.5, 0.2495], ["Ni", "1a", 0, 0, 0], ["Ni", "1b", 0.5, 0.5, 0], ["Ni", "2g", 0, 0.5, 0.622], ["Ir", "1c", 0.5, 0.5, 0.5], ["Sb", "1d", 0, 0, 0.5], ["Sb", "2g", 0, 0.5, 0.8728]], "relaxed_in": "r²SCAN", "starting_structure": "a calculated one from the Alexandria database"}, "values": {"filled_shells": {"La 5d": {"electrons_per_atom": 2.3, "centre_eV": -2.71, "lower_mark_eV": null, "upper_mark_eV": -0.4}, "La 4f": {"electrons_per_atom": 0.2, "centre_eV": -1.92, "lower_mark_eV": -4.7, "upper_mark_eV": -0.3}, "Ni 3d": {"electrons_per_atom": 8.9, "centre_eV": -1.96, "lower_mark_eV": -3.6, "upper_mark_eV": -0.7}, "Ir 5d": {"electrons_per_atom": 8.1, "centre_eV": -2.53, "lower_mark_eV": -4.5, "upper_mark_eV": -0.5}, "Sb 5s": {"electrons_per_atom": 1.5, "centre_eV": -10.25, "lower_mark_eV": -11.0, "upper_mark_eV": -6.6}, "Sb 5p": {"electrons_per_atom": 3.6, "centre_eV": -3.79, "lower_mark_eV": -5.6, "upper_mark_eV": -1.2}}, "states_at_the_fermi_level_per_eV_per_atom": 0.76, "mean_states_per_eV_per_atom_in_ranges_from_the_fermi_level": {"−1.5 to 0 eV": 1.12, "−0.3 to 0 eV": 0.84, "0 to 0.3 eV": 0.72, "0 to 1.5 eV": 0.5}, "shares_at_the_fermi_level_percent": {"Ni 3d": 43, "Ir 5d": 20, "La 5d": 15, "Sb 5p": 14, "La 4f": 2, "Sb 5s": 1, "the rest": 5}, "states_at_the_fermi_level_per_eV_per_atom_of_its_element": {"La 5d": 0.59, "La 4f": 0.084, "Ni 3d": 0.81, "Ir 5d": 1.5, "Sb 5s": 0.025, "Sb 5p": 0.35}}, "ground_state": {"method": "r²SCAN", "program": "our DFT code", "energy_above_hull_meV_per_atom": 76, "magnetic_order": "antiferromagnetic", "kind_of_order_is_decided_in_this_method": false}, "notes_on_the_results": {"notes": ["Part of La 5d lies far down, among the s bands, which pull its lower mark down to −7.7 eV, so that isn't given as a value.", "Within 1.5 eV of the Fermi level the density of states, per eV and atom and averaged over about 0.1 eV, is highest (2.31) at the lower end of that range. Within 1.5 eV of the Fermi level it is lowest (0.34) at +1.40 eV.", "The remaining notes are on the crystal's structure and ground state.", "The magnetic order is undecided, since the lowest states are too close to rank with confidence."]}, "run_times": {"this_property": ["Our DFT code, r²SCAN single point with density of states (20 atoms, 192 k-points, 900-point k-mesh for the density of states, spin-polarised): 6.1 min on 16 vCPUs (Intel Xeon)."]}}